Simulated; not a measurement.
{"formula": "CoScCl6", "space_group": "C2", "property": "effective masses", "method": {"name": "r²SCAN+U+rVV10 without spin–orbit coupling or phonons, as the bare bands' conductivity masses, averaged over each edge's carriers at 300 K", "program": "The DFT code and BoltzTraP2 26.3.1"}, "notes": ["The layers lie in the ab plane.", "A carrier's mass is the harmonic mean over directions.", "The distance to the next band is the least at one k-point, among the states within 0.1 eV of the edge.", "Coordinates of k are in the reciprocal axes of the conventional cell.", "The remaining notes are on the crystal's structure and ground state.", "In a compound of low-spin Fe, Co or Ni without moments, the gap in r²SCAN+U+rVV10 can be too wide as well as too narrow."], "caution": "Some of these results are doubtful; see the notes after them.", "structure": {"cell": {"a": 6.061, "b": 10.476, "c": 6.095, "beta": 108.96}, "sites": [["Co", "2a", 0, 0, 0], ["Sc", "2a", 0, 0.667, 0], ["Cl", "4c", 0.2205, 0.8469, 0.2342], ["Cl", "4c", 0.2286, 0.0032, 0.7712], ["Cl", "4c", 0.2318, 0.15, 0.2319]], "relaxed_in": "r²SCAN+U+rVV10 (U = 2.3 eV on Co)", "starting_structure": "a calculated one from the Open Quantum Materials Database"}, "values": {"electron_mass_mₑ": 5.3, "electron_masses_by_direction_mₑ": {"at 7° from [101]": 2.5, "along b": 7.6, "at 7° from [10−1]": 28}, "electron_mass_within_layers_mₑ": 8.0, "electron_density_of_states_mass_mₑ": 8.9, "effective_density_of_conduction_states_at_300_K_per_cm3": 6.7e+20, "conduction_bottom_at": "zone-boundary point k = (0, 1, 0.5)", "distance_to_the_next_conduction_band_eV": 0.04, "hole_mass_mₑ": 3.1, "hole_masses_by_direction_mₑ": {"at 3° from [101]": 1.6, "along b": 3.4, "at 4° from [10−1]": 20}, "hole_mass_within_layers_mₑ": 3.9, "hole_density_of_states_mass_mₑ": 4.7, "effective_density_of_valence_states_at_300_K_per_cm3": 2.6e+20, "valence_top_at": "zone-boundary point k = (0, 1, 0)", "distance_to_the_next_valence_band_eV": 0.14}, "ground_state": {"method": "r²SCAN+U+rVV10", "program": "dft", "energy_above_hull_meV_per_atom": 69, "magnetic_order": "none"}, "notes_on_the_results": {"on_the_method": {"known_error": "We have no test on bands as narrow as its electrons' and holes', whose masses depend strongly on the functional and the U, and whose real carriers often hop as small polarons."}}, "run_times": {"this_property": ["r²SCAN+U+rVV10 single point with band energies, 5 runs (8 atoms, 6×6×6 k-mesh): from 8 s (bands at 86 k-points) to 22 s (bands at 303 k-points) on 16 vCPUs (Intel Xeon), summing to 86 s.", "BoltzTraP2, band interpolation and Boltzmann transport (8 atoms, 6 bands, 612 irreducible k-points): 8 s on 4 vCPUs (Intel Xeon).", "Together these used 23 vCPU-minutes."]}}